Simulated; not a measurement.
{"formula": "ZnSc5S8", "space_group": "F-43m", "property": "plasma frequency and Fermi velocity", "method": {"name": "r²SCAN", "program": "The DFT code and BoltzTraP2 26.3.1", "known_error": "In our tests on 28 metals, its plasma frequencies missed the measured ones by 13% in the median and were mostly too high, most of all in the magnets Fe and FeSn, at 1.7 and 2.6 times the measured."}, "notes": ["BoltzTraP2 interpolated the bands from 35 irreducible k-points. The sums over the Fermi surface are at 300 K, without spin–orbit coupling. The plasma frequency is Drude's, unscreened. All electrons are taken to have one mean free path λ, which isn't calculated. Correlations that make electrons heavier are left out."], "values": {"plasma_frequency_eV": 2.05, "rms_fermi_velocity_1e5_m_per_s": 3.41, "resistivity_times_mean_free_path_1e-16_ohm_m2": 40.2}, "structure": {"cell": {"a": 10.609}, "sites": [["Zn", "4a", 0, 0, 0], ["Sc", "4c", 0.25, 0.25, 0.25], ["Sc", "16e", 0.6282, 0.6282, 0.6282], ["S", "16e", 0.3829, 0.3829, 0.3829], ["S", "16e", 0.871, 0.871, 0.871]], "relaxed_in": "r²SCAN", "starting_structure": "a calculated one from the Alexandria database"}, "ground_state": {"method": "r²SCAN", "program": "dft", "energy_above_hull_meV_per_atom": 62, "magnetic_order": "none"}, "notes_on_the_results": {"notes": ["On their own k-mesh, these sums have 0.29 states per eV and atom at the Fermi level.", "The remaining notes are on the crystal's structure and ground state.", "The ground state's Fermi level lies about 0.6 eV above a gap of about 1.8 eV, with 1 electron between them for every 14 atoms."]}, "run_times": {"this_property": ["r²SCAN single point with band energies, 2 runs (14 atoms, 6×6×6 k-mesh): 15 s (bands at 16 k-points) and 24 s (bands at 35 k-points) on 4 vCPUs.", "r²SCAN single point with band energies (14 atoms, 6×6×6 k-mesh, bands at 320 k-points): 32 s on 16 vCPUs (AMD EPYC).", "BoltzTraP2, band interpolation and Boltzmann transport, 2 runs (14 atoms, 4 bands): 2 s (16 irreducible k-points) and 2 s (35 irreducible k-points) on 4 vCPUs (AMD EPYC).", "Together these used 11 vCPU-minutes."]}}